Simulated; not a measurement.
{"formula": "Tl2AgAl3F12", "space_group": "R-3m", "property": "relaxed structure and formation energy", "method": {"name": "r²SCAN", "program": "our DFT code", "known_error": "On oxides and halides in our tests, it missed measured formation enthalpies by 0.07 eV per atom and volumes by 1% on average. Its competing phases and elements may have used any of our builds. Put on one zero, their energies agreed within 0.13 meV per atom in nine of ten, but about one magnetic run in fifty ended in another state."}, "notes": ["A learned potential took the relaxation's first steps, and DFT finished it. No distortion of lower symmetry was looked for, except any that an order of spins or orbitals brings, so the crystal may be unstable against one.", "The values with spin–orbit coupling rest on a further run, with no atom moved. All the others leave it out. In our tests on six compounds, our DFT code and VASP differed by 0.01 eV per atom on average in the coupling's effect on the formation energy.", "The hull is built from a list of measured and predicted phases of these elements, in the same method. Most of those were relaxed by a learned potential and then loosely by DFT, which in a few left the potential's cell as it was.", "In our tests the cohesive energies of 22 transition metals missed by 0.4 eV per atom on average, and a compound carries its elements' errors in proportion.", "Without spin–orbit coupling, which lowers free atoms of Tl, Pb, Bi and Po, the cohesive energy is too high.", "A label such as F1 counts that element's sites, in the structure's order.", "The formation energy is relative to hcp Tl, fcc Ag, fcc Al and F₂ molecules.", "Our list of phases has no other structure of this formula, so none was compared.", "r²SCAN puts Cu's and Ag's filled d levels too high, so such a compound's gap is typically 1 to 2 eV too narrow, and can close.", "With spin–orbit coupling a gap in r²SCAN is usually too narrow, so it needn't be nearer the real one than the gap without."], "values": {"formation_energy_eV_per_atom": -3.175, "energy_above_hull_meV_per_atom": 0, "cohesive_energy_eV_per_atom": 4.75, "band_gap_eV": 4.16, "gap_is_direct": false, "least_direct_gap_eV": 4.18, "density_g_per_cm3": 5.49, "volume_Å3_per_atom": 13.88, "magnetic_order": "none", "formation_energy_with_spin_orbit_eV_per_atom": -3.152, "band_gap_with_spin_orbit_eV": 3.88, "least_direct_gap_with_spin_orbit_eV": 3.91, "dimensions_of_bonding": 3, "is_polar": false, "nearest_neighbours_Å": {"Al–F": 1.77, "Ag–F": 2.48, "Tl–F": 2.63}, "neighbours": {"Tl": "3 F at 2.63 Å [distorted TlF₃ trigonal pyramid]", "Ag": "6 F at 2.48 Å [AgF₆ octahedron, angles 80 to 100°]", "Al": "6 F (2 at 1.77 and 4 at 1.83 Å) [AlF₆ octahedron]", "F1": "2 Al at 1.83 Å (148° apart)", "F2": "1 Al at 1.77 Å, 1 Ag at 2.48 Å and 1 Tl at 2.63 Å"}, "shortest_distances_of_other_pairs_Å": {"Al–Al": 3.51, "Ag–Al": 3.56}, "lowest_mixture_of_other_formulas": [{"formula": "TlAlF4", "space_group": "C2/c", "share_of_atoms": 0.667, "formation_energy_eV_per_atom": -3.263, "structure_is_from": "the Materials Project"}, {"formula": "Ag2AlF5", "space_group": "Immm", "share_of_atoms": 0.222, "formation_energy_eV_per_atom": -2.545, "structure_is_from": "Alexandria"}, {"formula": "AlF3", "space_group": "R-3c", "share_of_atoms": 0.111, "formation_energy_eV_per_atom": -3.87, "structure_is_from": "the Materials Project"}], "energy_above_that_mixture_meV_per_atom": -4}, "structure": {"cell": {"a": 7.014, "c": 17.598}, "sites": [["Tl", "6c", 0, 0, 0.3723], ["Ag", "3a", 0, 0, 0], ["Al", "9d", 0.5, 0, 0.5], ["F", "18h", 0.1239, 0.8761, 0.1594], ["F", "18h", 0.1537, 0.8463, 0.7331]], "relaxed_in": "r²SCAN", "before_relaxation": {"source": "a calculated one from the Alexandria database", "space_group": "R-3m", "cell": {"a": 7.127, "c": 18.172}, "sites": [["Tl", "6c", 0, 0, 0.3674], ["Ag", "3a", 0, 0, 0], ["Al", "9d", 0.5, 0, 0.5], ["F", "18h", 0.1238, 0.8762, 0.1612], ["F", "18h", 0.1564, 0.8436, 0.735]]}}, "notes_on_the_results": {"notes": ["Through its 3 F, Tl shares corners with 3 Ag and 3 Al. Through its 6 F, Ag shares corners with 6 Tl and 6 Al. Through its 6 F, Al shares corners with 2 Tl, 2 Ag and 4 Al (Al–F–Al 148°).", "The relaxed crystal is itself among the listed phases, one from Alexandria.", "No moments survive from a start with parallel spins.", "The band gap is indirect, from the zone-boundary point k = (0, 0, 1.5) to the zone-boundary point k = (0.5, 0, 0.5). The least direct gap lies at the zone-boundary point k = (0.5, 0, 0.5). Here k is in the reciprocal axes of the conventional cell."]}, "run_times": {"relaxation_and_ground_state": ["The learned potential PET-MAD, first guess at the structure, which DFT may not use (18 atoms): 11 s on 4 vCPUs (Intel Xeon).", "Our DFT code, r²SCAN single point, 2 runs (18 atoms): 5 s (3×3×3 k-mesh) and 10 s (50 k-points, spin-polarised) on 4 vCPUs (AMD EPYC).", "Our DFT code, r²SCAN relaxation (18 atoms, 50 k-points, 6 steps): 16 s on 4 vCPUs (AMD EPYC).", "Our DFT code, r²SCAN relaxation (18 atoms, 196 k-points, 2 steps): 6 s on 16 vCPUs (AMD EPYC).", "Our DFT code, r²SCAN single point with band energies, 2 runs (18 atoms, 50 k-points): 12 s (bands at 33 k-points) and 12 s (bands at 17 k-points) on 4 vCPUs (AMD EPYC).", "Our DFT code, r²SCAN+SOC single point with band energies, 2 runs (18 atoms, 3×3×3 k-mesh): 8 s (bands at 10 k-points) and 8 s (with a search for the band edges over many further k-points) on 16 vCPUs.", "Together these used 10 vCPU-minutes."]}}